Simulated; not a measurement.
{"formula": "MgZrPd2Sb2", "space_group": "I-42d", "property": "spin–orbit splittings at the band edges", "method": {"name": "r²SCAN with spin–orbit coupling", "program": "dft", "known_error": "In our tests on 11 semiconductors with no atom heavier than tellurium, r²SCAN's split-off energies were typically 5% under the measured ones (in Carrier and Wei, arXiv:cond-mat/0403409), while its gaps are usually too narrow, and its spin splittings have had only one test against measurement (Sakano et al., arXiv:1205.3005)."}, "notes": ["The bands, and so the gap, were made self-consistent with spin–orbit coupling, with no atom moved.", "Coordinates of k are in the reciprocal axes of the conventional cell."], "caution": "The crystal's structure or ground state is in some doubt; see the notes after the results.", "values": {"r²SCAN_gap_without_the_coupling_eV": 0.39, "r²SCAN_gap_with_the_coupling_eV": 0.37, "valence_top_at": "Γ", "conduction_bottom_at": "near k = (0.01, 0, 0.49)", "valence_split_off_energy_eV": 0.17, "valence_spin_splitting_meV": 0, "valence_spin_splitting_coefficient_α_eV_Å": 0.14, "conduction_spin_splitting_meV": 3}, "structure": {"cell": {"a": 6.329, "c": 12.722}, "sites": [["Mg", "4a", 0, 0, 0], ["Zr", "4b", 0, 0, 0.5], ["Pd", "8d", 0.2576, 0.25, 0.125], ["Sb", "8c", 0, 0, 0.2469]], "relaxed_in": "r²SCAN", "starting_structure": "a calculated one from the Open Quantum Materials Database"}, "ground_state": {"method": "r²SCAN", "program": "dft", "energy_above_hull_meV_per_atom": 0, "magnetic_order": "none"}, "notes_on_the_results": {"notes": ["Without the coupling, the valence edge at Γ has three levels within 209 meV. With it, the second pair of levels there lies 183 meV lower than the first, and the third 313 meV lower. That fits one threefold level which the crystal field has split, with a split-off energy of 167 meV, though the levels' orbitals weren't examined.", "Without the coupling, the conduction edge isn't a threefold level that lies clear of the other bands, so it gets no split-off energy.", "Spins at the valence edge: the band's two branches lie within 1 meV of each other. Near Γ they part by 2αk, with a linear coefficient α of 0.14 eV Å across [0 0 1] and next to nothing along it. The spins turn the opposite way to k as k goes round the point, in Dresselhaus's pattern. Their component along any one axis makes up at most 50% of their squared length, with each direction of k weighted by its splitting squared. Rashba's pattern makes up 0% of the spins' squared length, with the same weights.", "Spins at the conduction edge: the band's two branches lie 2.7 meV apart. The edge is a valley away from the k-points at which time reversal makes them meet, so it has no linear coefficient. Of such points the band comes nearest to the edge at Γ, 7.5 meV higher, near which its branches part by 2αk, with α of 0.16 eV Å across [0 0 1] and next to nothing along it.", "The remaining notes are on the crystal's structure and ground state.", "Without spin–orbit coupling, a narrow gap in r²SCAN of a compound of Sb, Te, Hg or Tl can be too wide as well as too narrow."]}, "run_times": {"this_property": ["r²SCAN+SOC single point with band energies (12 atoms, 75 k-points, with a search for the band edges over many further k-points): 59 s on 16 vCPUs (AMD EPYC)."]}}